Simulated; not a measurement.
{"subject": "A step of wet etching: the Si–Si bond of SiF₃–Si(GeH₃)₃, attacked in water by water, with 3 further water molecules", "context": "The cluster is a free molecule that stands for one site of SiGe, with no lattice to hold it. The etchant is met in rinses and every aqueous bath. Clusters and etchants are crossed systematically, so this needn't be a workable etch, and one step's rate isn't a film's etch rate.", "cluster_smiles": "F[Si:1](F)(F)[Si:2]([GeH3])([GeH3])[GeH3]", "etchant_smiles": "[OH2:3]", "numbered_atoms": "1 is the centre, 2 leaves it, and 3 or an atom like it attacks. Protons on N, O, S and halogens are free to move, so the names are of the starting forms.", "total_charge": 0, "method": {"search": "A learned potential (OrbMol-v2), with a correction for the solvent that we fitted to DFT, searched at random for the complexes, intermediates and saddles, with protons passing directly or by way of the other molecules. It kept only paths on which the named etchant breaks the named bond, though a water may bind the centre too, and which leave the cluster's other bonds whole. So an attack by another of the molecules, on another bond or on a capping group may be faster. Most of that search ran on a quicker network that we taught to copy the potential, which then refined the lowest. All structures are closed shells, so no path by way of radicals, or of the solid's own electrons and holes, was searched.", "structures_and_vibrations": "B3LYP-D4 in PySCF, in a C-PCM continuum of water with SMD's radii (but at least 2 Å for metals), then converged the lowest candidates, followed each saddle downhill to both its ends by relaxations in short steps, and gave the vibrations, by differences of its forces. Its basis is def2-SVP on H to F, and def2-TZVP on heavier atoms without the main groups' f functions, with diffuse functions on N, chalcogens and halogens. Every structure, vibration and energy here is from DFT or beyond. ", "energies": "Final energies are single points by PySCF, in the def2-TZVPD basis with density fitting, in SMD's continuum of water at 25 °C, with SMD18's radii for Br and I and at least 2 Å for each metal. Elements past Kr have def2's scalar-relativistic core potentials, and there is no other relativity, no spin–orbit coupling and no counterpoise correction. The second continuum is C-PCM, with 1.2 times the van der Waals radii (1.32 Å for H, and at least 2.4 Å for metals) and no surface tensions. The values in a vacuum are on the same structures. There most ions with two or more negative charges don't bind their last electrons, which only the basis holds in. CCSD(T) is a composite estimate of its basis limit in a vacuum, with ωB97M-V's solvation energy added: Hartree–Fock in quadruple zeta, MP2's correlation extrapolated from triple and quadruple zeta (both by PySCF), and Psi4's DLPNO-CCSD(T) less its local MP2 in triple zeta, with its normal cut-offs, but for a tight one on pairs and looser ones on triples. The bases are jun-cc-pV(n+d)Z for H, B to F and Al to Cl, cc-pwCVnZ for the d block, and aug-cc-pwCVnZ less its highest diffuse shell for the heavier p block, with core potentials from Cu on. The d block's outer cores and the heavier p block's d shells are correlated, and other cores are frozen. On 14 small reactions of ours, the local approximation was 0.014 eV (0.6% of their mean size) from canonical CCSD(T) on average, and at most 0.04 eV (3%), and bound every complex a little too weakly.", "charges_and_bond_orders": "Charges, Wiberg's bond orders (both in intrinsic atomic orbitals) and frontier levels are ωB97M-V's in SMD. Atoms are numbered by their lines in that point's own structure, and angles are in degrees.", "free_energies": "A free energy adds to each method's energy the zero-point and thermal terms of a rigid rotor and harmonic oscillator, with Grimme's free-rotor entropy for soft modes, at 1 mol/L. Each state is the lowest arrangement that was found for it, with no symmetry number or entropy of conformers, so values are for one bond. Changes of conformer and of hydrogen bonds, the moves of protons away from an intermediate's centre or within the reactants' and products' complexes, and a metal's uptake of water are all taken to be fast.", "barriers_and_rates": "The barrier is the largest rise in free energy along the path, from the separate reactants, their complex, or any intermediate that is reached before that rise's top. B3LYP-D4, with estimated thermal terms, judges which minima off the path are so reached. But where such a minimum seemed deep enough to raise the barrier, and its way in lay within about 30 kJ/mol of that top, ωB97M-V at 25 °C settles it for all methods. Every method's barrier is along the path that is lowest by ωB97M-V, which needn't be its own lowest. Rates are Eyring's, with no tunnelling or recrossing. The continuum is that of pure water at 25 °C at every temperature, which is a rough stand-in for a hot or concentrated bath, and its own entropy is counted in the energy. Bringing molecules together costs a gas's entropy here, so a barrier from the separate reactants probably grows too fast with temperature, by roughly 15 kJ/mol in 100 K, and these rates give no reliable activation energy."}, "known_errors": "These calculations missed their check against measurements, in every method. On 31 measured rates of molecules in water, ωB97M-V's barriers are 13 kJ/mol (17%) off on average, which is over a hundredfold in rate. It orders 49 of 53 clearly different pairs of molecules' rates rightly, but its differences are about as far off as the measured ones are large. Against 19 etch rates of Si, Ge and their compounds, each taken as one site's barrier, it's 27 kJ/mol (30%) off, and orders only 16 of 21 clear pairs rightly, so it doesn't predict selectivities. Its 22 activation energies are 30 kJ/mol (51%) too low on average. No molecule tested an oxidation, fluoride's attack on Si, or any bond of Si or Ge but Si–O, and nothing tested HfO₂, ZrO₂, a low-k film or any III–V compound but AlN. For Si–Si and Si–H bonds, ωB97M-V's barriers are 4 kJ/mol (5%) off on average against five etch rates of silicon, in baths with no oxidant. In our own tests, three new searches in place of the one, with an earlier and less thorough way of following them up, moved 102 barriers by 4 kJ/mol (6%) on average, 13 of them by over 10, and by at most 26. Converging and vibrating the structures again in a triple-zeta basis on every atom moved 21 smaller cases' barriers by 1.2 kJ/mol (1.4%) on average, and by at most 4. The forces leave out the grid's response. Adding it, on a finer grid, moved 34 structures' free energies by 0.3 kJ/mol on average (0.4% of a typical barrier), and by at most 3.", "separate_reactants": {"about": "The zero of every level is the cluster alone at 1 mol/L, and the etchant together with its waters at 13.8 mol/L, which is pure water's 55.3 shared among such clusters, each in the continuum.", "cluster": {"centre": "Si2", "centre's_charge": 1.71, "centre's_neighbours": [{"atoms": "Si2–Si5", "group": "Si(Ge)(Ge)(Ge), which leaves", "length_ang": 2.312, "bond_order": 0.93, "charge": -0.16}, {"atoms": "Si2–F1", "group": "F", "length_ang": 1.608, "bond_order": 0.64, "charge": -0.58, "hydrogen_bonds_accepted": 0, "angle_from_the_leaving_atom": 114}, {"atoms": "Si2–F3", "group": "F", "length_ang": 1.608, "bond_order": 0.65, "charge": -0.58, "hydrogen_bonds_accepted": 0, "angle_from_the_leaving_atom": 114}, {"atoms": "Si2–F4", "group": "F", "length_ang": 1.608, "bond_order": 0.65, "charge": -0.58, "hydrogen_bonds_accepted": 0, "angle_from_the_leaving_atom": 114}], "highest_filled_eV": -9.735, "lowest_empty_eV": 0.892, "imaginary_modes_counted_as_real_per_cm": ["30i"]}, "etchant_with_its_waters": {"molecules": "4 H₂O", "highest_filled_eV": -11.552}}, "mechanism": "associative: the centre takes a new group, and the bond breaks afterwards", "lowest_path_found": [{"point": "the reactants' complex", "molecules": "Ge₃Si₂H₉F₃ + 4 H₂O", "free_energy_at_25_C_kJ_per_mol": {"ωB97M-V": 24.8, "PBE0-D3(BJ)": 29.8, "r²SCAN-D4": 25.0, "LC-ωPBE-D3(BJ)": 27.8, "ωB97M-V in C-PCM": 30.4}, "energy_without_thermal_terms_by_ωB97M-V_kJ_per_mol": -29.2, "centre": "Si2", "centre's_charge": 1.69, "centre's_neighbours": [{"atoms": "Si2–Si5", "group": "Si(Ge)(Ge)(Ge), which leaves", "length_ang": 2.319, "bond_order": 0.93, "charge": -0.13}, {"atoms": "Si2–F1", "group": "F", "length_ang": 1.608, "bond_order": 0.64, "charge": -0.57, "hydrogen_bonds_accepted": 0, "angle_from_the_leaving_atom": 118}, {"atoms": "Si2–F3", "group": "F", "length_ang": 1.624, "bond_order": 0.62, "charge": -0.59, "hydrogen_bonds_accepted": 0, "angle_from_the_leaving_atom": 108}, {"atoms": "Si2–F4", "group": "F", "length_ang": 1.607, "bond_order": 0.64, "charge": -0.57, "hydrogen_bonds_accepted": 0, "angle_from_the_leaving_atom": 119}]}, {"point": "saddle 1", "what": "Between the two ends of its descents, Si2–O12 forms and H28 moves from O12 to O11.", "unstable_mode_per_cm": "208i", "that_mode_mostly_changes": ["Si2–O12"], "free_energy_at_25_C_kJ_per_mol": {"ωB97M-V": 53.3, "PBE0-D3(BJ)": 58.0, "r²SCAN-D4": 52.4, "LC-ωPBE-D3(BJ)": 56.4, "ωB97M-V in C-PCM": 56.5}, "energy_without_thermal_terms_by_ωB97M-V_kJ_per_mol": 4.9, "centre": "Si2", "centre's_charge": 1.7, "centre's_neighbours": [{"atoms": "Si2–Si5", "group": "Si(Ge)(Ge)(Ge), which leaves", "length_ang": 2.343, "bond_order": 0.88, "charge": -0.14}, {"atoms": "Si2–F1", "group": "F", "length_ang": 1.618, "bond_order": 0.62, "charge": -0.58, "hydrogen_bonds_accepted": 0, "angle_from_the_leaving_atom": 102}, {"atoms": "Si2–F3", "group": "F", "length_ang": 1.626, "bond_order": 0.61, "charge": -0.57, "hydrogen_bonds_accepted": 1, "angle_from_the_leaving_atom": 102}, {"atoms": "Si2–F4", "group": "F", "length_ang": 1.618, "bond_order": 0.62, "charge": -0.58, "hydrogen_bonds_accepted": 0, "angle_from_the_leaving_atom": 101}, {"atoms": "Si2–O12", "group": "OH₂", "length_ang": 2.248, "bond_order": 0.25, "charge": -0.73, "hydrogen_bonds_accepted": 0, "angle_from_the_leaving_atom": 178}], "other_imaginary_modes_counted_as_real_per_cm": ["60i", "17i"]}, {"point": "intermediate 1", "what": "an adduct", "molecules": "Ge₃Si₂H₁₀OF₃⁻ + H₃O⁺ + 2 H₂O", "free_energy_at_25_C_kJ_per_mol": {"ωB97M-V": 18.5, "PBE0-D3(BJ)": 16.4, "r²SCAN-D4": 11.5, "LC-ωPBE-D3(BJ)": 14.7, "ωB97M-V in C-PCM": 31.5}, "energy_without_thermal_terms_by_ωB97M-V_kJ_per_mol": -42.9, "centre": "Si2", "centre's_charge": 1.69, "centre's_neighbours": [{"atoms": "Si2–Si5", "group": "Si(Ge)(Ge)(Ge), which leaves", "length_ang": 2.345, "bond_order": 0.85, "charge": -0.14}, {"atoms": "Si2–F1", "group": "F", "length_ang": 1.739, "bond_order": 0.46, "charge": -0.62, "hydrogen_bonds_accepted": 1, "angle_from_the_leaving_atom": 92}, {"atoms": "Si2–F3", "group": "F", "length_ang": 1.722, "bond_order": 0.49, "charge": -0.65, "hydrogen_bonds_accepted": 0, "angle_from_the_leaving_atom": 91}, {"atoms": "Si2–F4", "group": "F", "length_ang": 1.648, "bond_order": 0.59, "charge": -0.6, "hydrogen_bonds_accepted": 0, "angle_from_the_leaving_atom": 121}, {"atoms": "Si2–O11", "group": "OH", "length_ang": 1.694, "bond_order": 0.66, "charge": -0.85, "hydrogen_bonds_accepted": 1, "angle_from_the_leaving_atom": 123}]}, {"point": "saddle 2", "what": "Between the two ends of its descents, Si2–Si5 breaks.", "unstable_mode_per_cm": "72i", "that_mode_mostly_changes": ["Si2–Si5"], "free_energy_at_25_C_kJ_per_mol": {"ωB97M-V": 78.0, "PBE0-D3(BJ)": 77.9, "r²SCAN-D4": 69.7, "LC-ωPBE-D3(BJ)": 95.8, "ωB97M-V in C-PCM": 92.5}, "energy_without_thermal_terms_by_ωB97M-V_kJ_per_mol": 25.1, "centre": "Si2", "centre's_charge": 2.03, "centre's_neighbours": [{"atoms": "Si2–Si5", "group": "Si(Ge)(Ge)(Ge), which leaves", "length_ang": 3.163, "bond_order": 0.2, "charge": -0.38}, {"atoms": "Si2–F1", "group": "F", "length_ang": 1.599, "bond_order": 0.63, "charge": -0.57, "hydrogen_bonds_accepted": 0, "angle_from_the_leaving_atom": 72}, {"atoms": "Si2–F3", "group": "F", "length_ang": 1.617, "bond_order": 0.61, "charge": -0.6, "hydrogen_bonds_accepted": 0, "angle_from_the_leaving_atom": 171}, {"atoms": "Si2–F4", "group": "F", "length_ang": 1.6, "bond_order": 0.63, "charge": -0.57, "hydrogen_bonds_accepted": 0, "angle_from_the_leaving_atom": 80}, {"atoms": "Si2–O11", "group": "OH", "length_ang": 1.599, "bond_order": 0.83, "charge": -0.91, "hydrogen_bonds_accepted": 0, "angle_from_the_leaving_atom": 88}], "other_imaginary_modes_counted_as_real_per_cm": ["61i", "10i"]}, {"point": "intermediate 2", "what": "an intermediate with the bond broken and a new group on the centre", "molecules": "SiHOF₃ + Ge₃SiH₉⁻ + H₃O⁺ + 2 H₂O", "free_energy_at_25_C_kJ_per_mol": {"ωB97M-V": 72.8, "PBE0-D3(BJ)": 69.8, "r²SCAN-D4": 60.2, "LC-ωPBE-D3(BJ)": 93.6, "ωB97M-V in C-PCM": 85.9}, "energy_without_thermal_terms_by_ωB97M-V_kJ_per_mol": 17.0, "centre": "Si2", "centre's_charge": 2.13, "centre's_neighbours": [{"atoms": "Si2–Si5", "group": "Si(Ge)(Ge)(Ge), which leaves", "length_ang": 4.206, "bond_order": 0, "charge": -0.38}, {"atoms": "Si2–F1", "group": "F", "length_ang": 1.587, "bond_order": 0.66, "charge": -0.57, "hydrogen_bonds_accepted": 0, "angle_from_the_leaving_atom": 172}, {"atoms": "Si2–F3", "group": "F", "length_ang": 1.586, "bond_order": 0.66, "charge": -0.56, "hydrogen_bonds_accepted": 0, "angle_from_the_leaving_atom": 69}, {"atoms": "Si2–F4", "group": "F", "length_ang": 1.586, "bond_order": 0.66, "charge": -0.57, "hydrogen_bonds_accepted": 0, "angle_from_the_leaving_atom": 69}, {"atoms": "Si2–O12", "group": "OH", "length_ang": 1.59, "bond_order": 0.83, "charge": -0.91, "hydrogen_bonds_accepted": 1, "angle_from_the_leaving_atom": 79}]}, {"point": "saddle 3", "what": "Between the two ends of its descents, H24 moves from O10 to Si5 and H25 moves from O9 to O10.", "unstable_mode_per_cm": "67i", "that_mode_mostly_changes": ["O10–H25"], "free_energy_at_25_C_kJ_per_mol": {"ωB97M-V": 65.1, "PBE0-D3(BJ)": 58.9, "r²SCAN-D4": 50.6, "LC-ωPBE-D3(BJ)": 78.7, "ωB97M-V in C-PCM": 77.8}, "energy_without_thermal_terms_by_ωB97M-V_kJ_per_mol": 18.0, "note": "By ωB97M-V, with the thermal terms, it lies under a neighbouring minimum, and so is no barrier from that side.", "centre": "Si2", "centre's_charge": 2.12, "centre's_neighbours": [{"atoms": "Si2–Si5", "group": "Si(Ge)(Ge)(Ge), which leaves", "length_ang": 4.056, "bond_order": 0, "charge": -0.4}, {"atoms": "Si2–F1", "group": "F", "length_ang": 1.587, "bond_order": 0.66, "charge": -0.57, "hydrogen_bonds_accepted": 0, "angle_from_the_leaving_atom": 158}, {"atoms": "Si2–F3", "group": "F", "length_ang": 1.59, "bond_order": 0.65, "charge": -0.57, "hydrogen_bonds_accepted": 0, "angle_from_the_leaving_atom": 87}, {"atoms": "Si2–F4", "group": "F", "length_ang": 1.589, "bond_order": 0.65, "charge": -0.57, "hydrogen_bonds_accepted": 0, "angle_from_the_leaving_atom": 86}, {"atoms": "Si2–O10", "group": "OH", "length_ang": 1.588, "bond_order": 0.85, "charge": -0.91, "hydrogen_bonds_accepted": 0, "angle_from_the_leaving_atom": 48}], "other_changing_bonds": [{"atoms": "O10–H24", "length_ang": 1.025, "bond_order": 0.66}, {"atoms": "O10–H25", "length_ang": 2.609, "bond_order": 0}]}, {"point": "the products' complex", "molecules": "SiH₃O₂F₃ + Ge₃SiH₁₀ + 2 H₂O", "free_energy_at_25_C_kJ_per_mol": {"ωB97M-V": -78.8, "PBE0-D3(BJ)": -61.0, "r²SCAN-D4": -77.8, "LC-ωPBE-D3(BJ)": -73.5, "ωB97M-V in C-PCM": -64.7}, "energy_without_thermal_terms_by_ωB97M-V_kJ_per_mol": -127.6, "centre": "Si2", "centre's_charge": 2.03, "centre's_neighbours": [{"atoms": "Si2–Si5", "group": "SiH(Ge)(Ge)(Ge), which leaves", "length_ang": 4.41, "bond_order": 0, "charge": 0.13}, {"atoms": "Si2–F1", "group": "F", "length_ang": 1.635, "bond_order": 0.6, "charge": -0.6, "hydrogen_bonds_accepted": 0}, {"atoms": "Si2–F3", "group": "F", "length_ang": 1.676, "bond_order": 0.52, "charge": -0.64, "hydrogen_bonds_accepted": 0}, {"atoms": "Si2–F4", "group": "F", "length_ang": 1.689, "bond_order": 0.52, "charge": -0.65, "hydrogen_bonds_accepted": 0}, {"atoms": "Si2–O9", "group": "OH₂", "length_ang": 1.728, "bond_order": 0.55, "charge": -0.72, "hydrogen_bonds_accepted": 0}, {"atoms": "Si2–O10", "group": "OH", "length_ang": 1.654, "bond_order": 0.73, "charge": -0.91, "hydrogen_bonds_accepted": 0}]}], "barrier": {"at_25_C_kJ_per_mol": {"ωB97M-V": 78.0, "PBE0-D3(BJ)": 77.9, "r²SCAN-D4": 69.7, "LC-ωPBE-D3(BJ)": 95.8, "ωB97M-V in C-PCM": 92.5}, "range_over_the_methods_kJ_per_mol": 26.1, "that_range_as_percent_of_ωB97M-V's_barrier": 33, "by_ωB97M-V_it_runs": "from the separate reactants to saddle 2", "its_parts_by_ωB97M-V_kJ_per_mol": {"energy_in_a_vacuum": 106.1, "the_continuum": -81.0, "zero_point_energy": 3.5, "thermal_enthalpy": -2.9, "minus_T_times_entropy": 52.2}, "the_same_rise_by_the_structures'_B3LYP-D4_kJ_per_mol": 99.4}, "rates": [{"celsius": 25, "barrier_by_ωB97M-V_kJ_per_mol": 78.0, "log10_of_the_rate_per_second_in_pure_water": {"ωB97M-V": -0.9, "PBE0-D3(BJ)": -0.9, "r²SCAN-D4": 0.6, "LC-ωPBE-D3(BJ)": -4.0, "ωB97M-V in C-PCM": -3.4}}, {"celsius": 80, "barrier_by_ωB97M-V_kJ_per_mol": 88.0, "log10_of_the_rate_per_second_in_pure_water": {"ωB97M-V": -0.2, "PBE0-D3(BJ)": -0.1, "r²SCAN-D4": 1.1, "LC-ωPBE-D3(BJ)": -2.8, "ωB97M-V in C-PCM": -2.3}}, {"celsius": 160, "barrier_by_ωB97M-V_kJ_per_mol": 102.7, "log10_of_the_rate_per_second_in_pure_water": {"ωB97M-V": 0.6, "PBE0-D3(BJ)": 0.6, "r²SCAN-D4": 1.6, "LC-ωPBE-D3(BJ)": -1.6, "ωB97M-V in C-PCM": -1.2}}], "another_path": {"mechanism": "associative: the centre takes a new group, and the bond breaks afterwards", "points": ["the reactants' complex", "saddle 1", "intermediate 1", {"point": "saddle 4", "what": "Between the two ends of its descents, Si2–Si5 breaks, H24 moves from O10 to Si5 and H28 moves from O12 to O10.", "unstable_mode_per_cm": "120i", "that_mode_mostly_changes": ["Si5–H24", "Si2–Si5"], "free_energy_at_25_C_kJ_per_mol": {"ωB97M-V": 78.1, "PBE0-D3(BJ)": 75.8, "r²SCAN-D4": 71.1, "LC-ωPBE-D3(BJ)": 96.4, "ωB97M-V in C-PCM": 90.4}, "energy_without_thermal_terms_by_ωB97M-V_kJ_per_mol": 26.0, "centre": "Si2", "centre's_charge": 2.06, "centre's_neighbours": [{"atoms": "Si2–Si5", "group": "Si(Ge)(Ge)(Ge), which leaves", "length_ang": 3.214, "bond_order": 0.17, "charge": -0.39}, {"atoms": "Si2–F1", "group": "F", "length_ang": 1.604, "bond_order": 0.63, "charge": -0.58, "hydrogen_bonds_accepted": 0, "angle_from_the_leaving_atom": 176}, {"atoms": "Si2–F3", "group": "F", "length_ang": 1.592, "bond_order": 0.65, "charge": -0.56, "hydrogen_bonds_accepted": 0, "angle_from_the_leaving_atom": 77}, {"atoms": "Si2–F4", "group": "F", "length_ang": 1.591, "bond_order": 0.65, "charge": -0.56, "hydrogen_bonds_accepted": 0, "angle_from_the_leaving_atom": 82}, {"atoms": "Si2–O10", "group": "OH", "length_ang": 1.626, "bond_order": 0.76, "charge": -0.87, "hydrogen_bonds_accepted": 1, "angle_from_the_leaving_atom": 76}], "other_changing_bonds": [{"atoms": "Si5–H24", "length_ang": 2.482, "bond_order": 0.07}]}, "the products' complex"], "barrier_at_25_C_kJ_per_mol": {"ωB97M-V": 78.1, "PBE0-D3(BJ)": 75.8, "r²SCAN-D4": 71.1, "LC-ωPBE-D3(BJ)": 96.4, "ωB97M-V in C-PCM": 90.4}}, "other_minima": [{"point": "intermediate 3", "what": "an adduct", "molecules": "Ge₃Si₂H₁₁OF₃ + 3 H₂O", "free_energy_at_25_C_kJ_per_mol": {"ωB97M-V": 16.2, "PBE0-D3(BJ)": 16.2, "r²SCAN-D4": 9.8, "LC-ωPBE-D3(BJ)": 12.3, "ωB97M-V in C-PCM": 24.4}, "energy_without_thermal_terms_by_ωB97M-V_kJ_per_mol": -37.7, "centre": "Si2", "centre's_charge": 1.69, "centre's_neighbours": [{"atoms": "Si2–Si5", "group": "Si(Ge)(Ge)(Ge), which leaves", "length_ang": 2.337, "bond_order": 0.87, "charge": -0.14}, {"atoms": "Si2–F1", "group": "F", "length_ang": 1.722, "bond_order": 0.48, "charge": -0.62, "hydrogen_bonds_accepted": 1, "angle_from_the_leaving_atom": 93}, {"atoms": "Si2–F3", "group": "F", "length_ang": 1.702, "bond_order": 0.5, "charge": -0.64, "hydrogen_bonds_accepted": 0, "angle_from_the_leaving_atom": 92}, {"atoms": "Si2–F4", "group": "F", "length_ang": 1.64, "bond_order": 0.61, "charge": -0.59, "hydrogen_bonds_accepted": 0, "angle_from_the_leaving_atom": 125}, {"atoms": "Si2–O10", "group": "OH₂", "length_ang": 1.739, "bond_order": 0.57, "charge": -0.72, "hydrogen_bonds_accepted": 0, "angle_from_the_leaving_atom": 121}]}], "net_reaction": {"about": "That bond's reaction with the neutral reagent, between separate molecules in the continuum with no explicit water, each at 1 mol/L but for water, which is pure. Against eight measured equilibria, ωB97M-V's net reactions are 28 kJ/mol (109%) too favourable for the four in which HF replaces a borate's OH, and 6 (47%) off on average for the rest.", "smiles": "F[Si](F)(F)[Si]([GeH3])([GeH3])[GeH3] + O >> O[Si](F)(F)F + [GeH3][SiH]([GeH3])[GeH3]", "free_energy_at_25_C_kJ_per_mol": {"ωB97M-V": -102.2, "PBE0-D3(BJ)": -85.0, "r²SCAN-D4": -101.0, "LC-ωPBE-D3(BJ)": -88.1, "CCSD(T)": -103.8, "ωB97M-V in C-PCM": -112.1}, "energy_without_thermal_terms_by_ωB97M-V_kJ_per_mol": -80.3}, "other_saddles_or_held_points": {"about": "These are the structures' own B3LYP-D4 energies, with no thermal terms, above the reactants' complex. None is on the paths above.", "list": [{"between": ["the reactants' complex", "intermediate 3"], "is_a_saddle": true, "energy_kJ_per_mol": 40.5, "changing_bonds_ang": ["Si–O 2.24"]}, {"between": ["the reactants' complex", "an adduct"], "is_a_saddle": true, "energy_kJ_per_mol": 47.9, "changing_bonds_ang": ["Si–O 2.03", "Si–O 2.74"]}, {"between": ["the products' complex", "an adduct"], "is_a_saddle": true, "energy_kJ_per_mol": 102.1, "changing_bonds_ang": ["Si–Si 3.42", "Si–H 2.24", "O–H 1.03"]}]}, "starts_in_the_search": 8438, "series": ["SiF₃ bound to a larger piece of Si or SiGe, in which what changes is the group that leaves", "SiF₃–Si(GeH₃)₃ with each etchant"], "structures_ang": {"the separate cluster": ["F 2.687 0.136 1.768", "Si 1.665 1.084 0.967", "F 1.208 2.179 2.052", "F 2.599 1.904 -0.053", "Si -0.078 -0.048 -0.044", "Ge 0.930 -1.687 -1.472", "Ge -1.331 1.587 -1.268", "Ge -1.358 -1.043 1.720", "H 1.826 -0.998 -2.518", "H -0.186 -2.466 -2.192", "H 1.777 -2.665 -0.636", "H -2.502 0.881 -1.976", "H -0.432 2.263 -2.320", "H -1.886 2.654 -0.306", "H -2.540 -1.808 1.096", "H -0.482 -2.025 2.521", "H -1.898 0.049 2.662"], "the reactants' complex": ["F 0.895 0.276 2.419", "Si -0.473 0.368 1.578", "F -1.546 0.628 2.769", "F -0.495 1.795 0.841", "Si -1.154 -1.517 0.412", "Ge -1.547 -0.962 -1.883", "Ge 0.536 -3.193 0.661", "Ge -3.186 -2.246 1.449", "O 1.558 4.029 -0.840", "O 1.452 0.270 -0.316", "O 2.979 2.295 0.755", "O 0.755 1.899 -2.377", "H -2.634 -1.905 -2.439", "H -0.264 -1.136 -2.715", "H -2.040 0.492 -2.013", "H 0.018 -4.521 0.074", "H 1.823 -2.788 -0.085", "H 0.866 -3.403 2.152", "H -2.955 -2.570 2.939", "H -3.698 -3.516 0.741", "H -4.272 -1.155 1.346", "H 2.120 3.498 -0.222", "H 2.166 4.645 -1.274", "H 1.180 0.759 -1.136", "H 1.880 -0.546 -0.616", "H 2.493 1.493 0.442", "H 2.764 2.365 1.698", "H -0.211 1.912 -2.463", "H 0.987 2.734 -1.898"], "saddle 1": ["F 2.715 -0.668 0.840", "Si 1.392 -0.086 0.114", "F 0.882 -0.997 -1.132", "F 1.268 1.519 -0.049", "Si -0.262 -0.503 1.722", "Ge -0.775 -2.837 1.742", "Ge -2.256 0.738 1.254", "Ge 0.565 0.171 3.863", "O -0.836 1.791 -2.705", "O -1.760 -0.781 -2.305", "O 1.770 1.564 -3.472", "O 2.978 0.393 -1.404", "H 0.487 -3.682 2.017", "H -1.817 -3.160 2.834", "H -1.358 -3.268 0.379", "H -1.934 2.145 0.710", "H -3.089 0.899 2.544", "H -3.144 0.012 0.220", "H 1.821 -0.638 4.250", "H -0.509 -0.055 4.949", "H 0.938 1.669 3.862", "H -1.217 0.888 -2.581", "H -1.401 2.214 -3.369", "H -2.413 -0.755 -1.587", "H -0.964 -1.154 -1.892", "H 2.100 2.461 -3.633", "H 0.816 1.677 -3.222", "H 2.569 0.835 -2.204", "H 3.435 -0.392 -1.744"], "intermediate 1": ["F -1.308 -1.056 -1.570", "Si 0.063 -0.081 -2.012", "F 1.419 0.848 -2.525", "F -0.629 0.141 -3.490", "Si -0.329 1.410 -0.245", "Ge -1.371 3.370 -1.141", "Ge 1.735 2.103 0.739", "Ge -1.743 0.542 1.473", "O 1.764 -1.760 2.176", "O 0.825 -3.052 0.154", "O 1.035 -1.462 -1.862", "O -1.731 -3.021 0.236", "H -2.741 3.033 -1.771", "H -1.606 4.437 -0.048", "H -0.491 4.007 -2.240", "H 2.590 0.887 1.174", "H 2.594 2.927 -0.245", "H 1.502 2.965 2.001", "H -1.980 1.598 2.577", "H -3.124 0.132 0.915", "H -1.125 -0.701 2.149", "H 2.632 -2.091 2.460", "H 1.920 -0.831 1.928", "H 0.946 -2.446 -0.661", "H 1.209 -2.549 0.959", "H -0.194 -3.116 0.282", "H 1.966 -1.307 -2.086", "H -1.766 -2.271 -0.399", "H -2.061 -2.656 1.073"], "saddle 2": ["F 1.616 -1.489 2.413", "Si 1.335 -2.351 1.097", "F 2.193 -3.674 1.454", "F -0.131 -2.994 1.104", "Si -0.408 0.281 0.901", "Ge 1.222 2.029 1.200", "Ge -1.503 0.453 3.040", "Ge -1.979 1.602 -0.376", "O -0.351 -0.276 -3.239", "O -1.425 -1.842 -1.619", "O 2.012 -1.926 -0.288", "O 1.856 0.178 -2.011", "H 1.936 2.392 -0.141", "H 2.380 1.635 2.159", "H 0.699 3.395 1.732", "H -2.789 -0.419 3.118", "H -0.611 -0.050 4.210", "H -1.963 1.877 3.470", "H -2.455 2.925 0.294", "H -1.410 2.046 -1.756", "H -3.287 0.834 -0.718", "H -0.890 0.538 -3.249", "H 0.541 -0.038 -2.791", "H -1.101 -1.482 -0.759", "H -0.832 -0.963 -2.588", "H 1.831 -1.104 -0.804", "H -1.050 -2.736 -1.684", "H 1.919 1.056 -1.591", "H 2.644 0.102 -2.575"], "intermediate 2": ["F 0.540 -0.308 -4.723", "Si 0.262 -0.431 -3.165", "F -0.658 -1.705 -2.957", "F -0.602 0.843 -2.784", "Si -1.072 -0.662 0.817", "Ge -0.615 1.697 1.062", "Ge -3.233 -0.500 -0.246", "Ge -1.893 -0.985 3.064", "O 3.006 0.426 0.978", "O 2.678 1.821 -1.065", "O 1.885 -1.639 -0.056", "O 1.645 -0.499 -2.383", "H -0.177 2.397 -0.259", "H 0.581 1.946 2.034", "H -1.753 2.608 1.618", "H -3.175 -0.049 -1.732", "H -3.963 -1.875 -0.285", "H -4.258 0.466 0.421", "H -2.485 -2.407 3.292", "H -3.010 -0.015 3.557", "H -0.766 -0.857 4.131", "H 2.423 0.760 1.687", "H 0.921 -1.568 0.253", "H 1.893 2.380 -0.924", "H 2.380 1.130 -1.693", "H 2.886 1.076 0.144", "H 2.166 -2.562 0.071", "H 1.774 -1.019 -1.525", "H 2.616 -0.469 0.666"], "saddle 3": ["F 0.314 -2.235 -4.215", "Si -0.216 -1.868 -2.765", "F 0.499 -2.866 -1.756", "F -1.757 -2.255 -2.732", "Si -1.027 0.468 0.450", "Ge -1.244 -1.784 1.285", "Ge 0.070 1.406 2.380", "Ge -3.273 1.226 0.855", "O 2.949 0.511 -1.409", "O 0.072 -0.335 -2.466", "O 1.362 2.433 -1.076", "O 2.601 -1.020 0.574", "H -1.904 -1.930 2.686", "H -2.079 -2.693 0.342", "H 0.132 -2.500 1.411", "H 0.272 2.944 2.274", "H 1.509 0.835 2.566", "H -0.624 1.175 3.753", "H -3.433 2.757 0.644", "H -3.834 0.950 2.280", "H -4.296 0.574 -0.117", "H 2.318 1.341 -1.271", "H 2.793 -0.138 -0.606", "H -0.234 0.065 -1.573", "H 2.638 0.056 -2.213", "H 1.634 3.014 -0.345", "H 0.561 1.960 -0.743", "H 1.852 -1.629 0.454", "H 2.344 -0.465 1.332"], "the products' complex": ["F 0.877 -2.667 3.668", "Si 0.299 -1.891 2.351", "F -0.565 -0.836 3.326", "F 1.288 -2.827 1.352", "Si -0.672 0.177 -1.421", "Ge -1.526 -0.411 -3.576", "Ge 0.766 2.074 -1.662", "Ge -2.500 0.680 0.032", "O 1.189 -0.519 1.793", "O -1.096 -2.417 1.635", "O 0.689 1.901 2.368", "O 3.117 -0.568 0.125", "H -2.374 0.746 -4.144", "H -2.420 -1.668 -3.501", "H -0.382 -0.698 -4.574", "H 0.224 3.021 -2.753", "H 0.886 2.899 -0.362", "H 2.191 1.639 -2.072", "H -3.294 1.870 -0.550", "H -2.032 1.071 1.447", "H -3.463 -0.519 0.152", "H 0.108 -0.970 -0.892", "H 1.951 -0.572 1.104", "H 2.983 0.090 -0.578", "H -0.965 -3.057 0.920", "H 0.966 0.456 2.052", "H 0.838 2.413 1.554", "H -0.262 2.000 2.546", "H 3.180 -1.419 -0.340"], "saddle 4": ["F 1.962 1.947 3.302", "Si 1.170 1.703 1.929", "F -0.210 1.113 2.462", "F 0.969 3.184 1.384", "Si -0.420 0.997 -0.773", "Ge -1.921 -0.860 -0.452", "Ge 0.030 0.682 -3.117", "Ge -2.048 2.762 -0.911", "O -0.087 -2.305 2.709", "O 2.195 0.736 1.118", "O 1.494 -2.521 -1.046", "O 2.061 -1.992 1.378", "H -1.322 -2.222 -0.921", "H -2.254 -1.104 1.052", "H -3.309 -0.797 -1.152", "H 0.966 -0.537 -3.366", "H 0.782 1.892 -3.741", "H -1.191 0.443 -4.053", "H -3.241 2.541 -1.887", "H -1.415 4.114 -1.343", "H -2.706 3.051 0.468", "H -0.843 -1.918 2.231", "H 1.190 -2.118 1.926", "H 1.830 0.621 0.206", "H -0.054 -1.830 3.555", "H 0.521 -2.559 -1.109", "H 1.744 -1.792 -1.640", "H 2.266 -1.023 1.406", "H 1.841 -2.208 0.387"], "intermediate 3": ["F -2.083 0.363 0.374", "Si -0.687 0.375 1.383", "F 0.632 0.234 2.450", "F -1.542 1.184 2.525", "Si 0.643 1.385 -0.253", "Ge -0.598 2.681 -1.829", "Ge 2.359 2.724 0.733", "Ge 1.702 -0.441 -1.386", "O -2.391 -1.041 -2.004", "O -0.833 -1.356 1.468", "O 1.126 -2.863 2.129", "O -2.257 -2.828 0.020", "H -1.444 3.757 -1.112", "H -1.555 1.803 -2.661", "H 0.351 3.406 -2.808", "H 3.164 3.475 -0.351", "H 1.763 3.780 1.690", "H 3.348 1.857 1.541", "H 0.677 -1.272 -2.189", "H 2.377 -1.386 -0.366", "H 2.786 0.050 -2.369", "H -1.542 -1.052 -2.474", "H -2.278 -0.352 -1.319", "H -0.045 -1.925 1.794", "H -1.474 -1.938 0.874", "H 1.462 -2.722 3.029", "H 1.868 -2.630 1.545", "H -3.149 -2.970 0.375", "H -2.379 -2.296 -0.811"]}, "run_times": ["search by a learned potential (OrbMol-v2) plus a model of solvation (29 atoms): 776 s on 32 vCPUs (AMD EPYC).", "convergence of saddles, with the descents to their ends, by B3LYP-D4 in C-PCM water, in PySCF, 6 runs (29 atoms): 1,189 to 2,256 s each on 16 vCPUs (AMD EPYC, Intel Xeon).", "relaxation of the lowest candidates by B3LYP-D4 in C-PCM water, in PySCF, 6 runs (29 atoms): 467 to 1,055 s each on 16 vCPUs (AMD EPYC, Intel Xeon).", "vibrations by B3LYP-D4 in C-PCM water, in PySCF, 10 runs (29 atoms): 952 to 1,547 s each on 32 vCPUs (AMD EPYC, Intel Xeon).", "def2-TZVPD single points in PySCF, in four functionals in SMD water, and in ωB97M-V also in C-PCM and a vacuum, 11 runs (29 atoms): 657 to 1,321 s each on 8 vCPUs (AMD EPYC, Intel Xeon).", "search by a learned potential (OrbMol-v2) plus a model of solvation, 3 runs (12 to 17 atoms): 53 to 287 s each on 16 vCPUs (AMD EPYC, Intel Xeon).", "relaxation of the lowest candidates by B3LYP-D4 in C-PCM water, in PySCF (17 atoms): 236 s on 8 vCPUs (AMD EPYC).", "vibrations by B3LYP-D4 in C-PCM water, in PySCF, 2 runs (14 to 17 atoms): 179 to 589 s each on 16 vCPUs (AMD EPYC).", "relaxation of the lowest candidates by B3LYP-D4 in C-PCM water, in PySCF, 4 runs (3 to 14 atoms): 16 to 133 s each on 4 vCPUs (AMD EPYC).", "vibrations by B3LYP-D4 in C-PCM water, in PySCF, 3 runs (3 to 12 atoms): 7 to 235 s each on 4 vCPUs (AMD EPYC, Intel Xeon).", "search by a learned potential (OrbMol-v2) plus a model of solvation, 2 runs (3 to 6 atoms): 10 to 93 s each on 4 vCPUs (AMD EPYC).", "def2-TZVPD single points in PySCF, in four functionals in SMD water, and in ωB97M-V also in C-PCM and a vacuum, 5 runs (3 to 17 atoms): 18 to 368 s each on 4 vCPUs (AMD EPYC)."]}